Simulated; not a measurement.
{"formula": "V2Ni3Pd2", "space_group": "C2/m", "property": "electric field gradients and quadrupole couplings", "method": {"name": "r²SCAN", "program": "our DFT code", "known_error": "In our tests on 74 crystals, none a known magnet or with a U, 83 quadrupole couplings lay typically 10% from the measured ones, but small ones can be far off, and in four salts with nearly degenerate d orbitals Fe's Mössbauer splittings were mostly 1.6 to 3 times too large."}, "notes": ["The gradients are for atoms at rest. Vzz is the tensor's principal value of largest size. A coupling is the size of eQVzz/h, for the isotope's tabulated quadrupole moment Q (Stone, IAEA, INDC(NDS)-0833, 2021). A site's number counts its element's sites in the structure's order.", "The gradient at Pd is what is left of large parts that cancel. In our repeats of gradients over 0.3 × 10²¹ V/m² that passed our other checks, our DFT code's and VASP's sizes differed by over a quarter at 3 of 36 sites of Pd and 12 of 55 of Pt.", "The gradients are those of the magnetic state, whose order, uneven filling of the orbitals or slight distortion can give a site a gradient or an asymmetry that the structure's symmetry forbids. Where it makes a site's atoms differ, the largest is given. An NQR line leaves out the hyperfine field of that order, which would split it.", "The remaining notes are on the crystal's structure and ground state.", "r²SCAN can give a metal moments that are too large, or that the real one lacks, and can choose the wrong order."], "caution": "Some of these results are doubtful; see the notes after them.", "values": {"sites": {"V": {"Vzz_1e21_V_per_m2": 1.17, "asymmetry": 0.51, "Vzz_axis": "at 49° to its shortest bond (to Ni)", "isotope": "51V", "quadrupole_coupling_size_MHz": 1.48, "highest_NQR_line_MHz": 0.308}, "Ni1": {"Vzz_1e21_V_per_m2": -5.37, "asymmetry": 0.21, "isotope": "61Ni", "quadrupole_coupling_size_MHz": 21.0, "highest_NQR_line_MHz": 10.6}, "Ni2": {"Vzz_1e21_V_per_m2": 2.4, "asymmetry": 0.37, "isotope": "61Ni", "quadrupole_coupling_size_MHz": 9.42, "highest_NQR_line_MHz": 4.81}, "Pd": {"Vzz_1e21_V_per_m2": -2.33, "asymmetry": 0.93, "isotope": "105Pd", "quadrupole_coupling_size_MHz": 37.2, "highest_NQR_line_MHz": 9.94}}}, "structure": {"cell": {"a": 8.317, "b": 3.61, "c": 5.826, "beta": 97.07}, "sites": [["V", "4i", 0.4283, 0, 0.293], ["Ni", "2a", 0, 0, 0], ["Ni", "4i", 0.1338, 0, 0.429], ["Pd", "4i", 0.289, 0, 0.847]], "relaxed_in": "r²SCAN", "starting_structure": "a calculated one from the Alexandria database"}, "ground_state": {"method": "r²SCAN", "program": "our DFT code", "energy_above_hull_meV_per_atom": 71, "magnetic_order": "antiferromagnetic"}, "notes_on_the_results": {"notes": ["By Löwdin's projections, V's d orbitals hold 3.89 electrons, and dxy + dx²−y² − (dxz + dyz)/2 − dz² is +0.04, with z along the axis of Vzz. These counts move charge from anions to cations, so they compare only between sites with like neighbours, and to about 0.03 electron. A positive imbalance makes Vzz more positive, but uneven p orbitals, which aren't counted, often outweigh it.", "The gradient at Ni1 and Ni2 is less sure than the known error says. In our repeats of gradients over 0.3 × 10²¹ V/m² that passed our other checks, our DFT code's and VASP's sizes differed by over a quarter at 17 of 48 sites of Ni and 12 of 44 of Ir, against 4% of all others.", "At Ni1, Ni2 and Pd, a coarser mesh of k-points may change the gradient by up to a quarter, or by 0.04 × 10²¹ V/m² where it is small.", "Where the asymmetry is near 1, Vzz's sign and axis say little."]}, "run_times": {"this_property": ["Our DFT code, r²SCAN single point with electric field gradients, 2 runs (14 atoms, spin-polarised): 3.0 min (539 k-points) and 8.5 min (1,134 k-points) on 16 vCPUs (AMD EPYC).", "Our DFT code, r²SCAN single point (14 atoms, 640 k-points, spin-polarised): 4.4 min on 16 vCPUs (AMD EPYC).", "Together these used 4.2 vCPU-hours."]}}